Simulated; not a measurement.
{"formula": "BaBrCl", "space_group": "Pnma", "property": "electric field gradients and quadrupole couplings", "method": {"name": "r²SCAN+rVV10", "program": "our DFT code", "known_error": "In our tests on 74 crystals, 83 quadrupole couplings of various elements lay typically 10% from the measured ones, and within 25% four times in five, though small ones can be far off."}, "notes": ["The gradients are for atoms at rest. Vzz is the tensor's principal value of largest size. A coupling is the size of eQVzz/h, for the isotope's tabulated quadrupole moment Q (Stone, IAEA, INDC(NDS)-0833, 2021).", "The remaining notes are on the crystal's structure and ground state.", "A crystal with this formula and space group has been made, but this one began from another, predicted structure, and needn't have the same arrangement of atoms.", "Only estimates put some other structures of this formula higher, so one may still be lower. They rest partly on a stored DFT result in VASP's r²SCAN+rVV10, shifted by a fit to the scale of our DFT code's r²SCAN+rVV10, and partly on a structure that a learned potential relaxed, and DFT didn't.", "The gap of a halide in r²SCAN+rVV10 is typically 25 to 35% too narrow, by our tests."], "caution": "Some of these results are doubtful; see the notes after them.", "structure": {"cell": {"a": 8.132, "b": 4.796, "c": 9.482}, "sites": [["Ba", "4c", 0.2361, 0.25, 0.1223], ["Br", "4c", 0.4704, 0.25, 0.828], ["Cl", "4c", 0.3565, 0.25, 0.433]], "relaxed_in": "r²SCAN+rVV10", "starting_structure": "a calculated one from the Alexandria database"}, "values": {"sites": {"Ba": {"Vzz_1e21_V_per_m2": -4.27, "asymmetry": 0.87, "isotope": "137Ba", "quadrupole_coupling_size_MHz": 24.4, "highest_NQR_line_MHz": 13.6}, "Br": {"Vzz_1e21_V_per_m2": -4.52, "asymmetry": 0.11, "isotope": "79Br", "quadrupole_coupling_size_MHz": 33.7, "highest_NQR_line_MHz": 16.9}, "Cl": {"Vzz_1e21_V_per_m2": 1.79, "asymmetry": 0.01, "Vzz_axis": "at 51° to its shortest bond (to Ba)", "isotope": "35Cl", "quadrupole_coupling_size_MHz": 3.53, "highest_NQR_line_MHz": 1.76}}}, "ground_state": {"method": "r²SCAN+rVV10", "program": "our DFT code", "energy_above_hull_meV_per_atom": 0, "magnetic_order": "none"}, "notes_on_the_results": {"notes": ["Among the atoms of Cl, Vzz lies along 2 different directions.", "By Löwdin's projections, Cl's p orbital along the axis of Vzz holds 1.81 electrons, and the two across it 1.84 each on average. These counts move charge from anions to cations, so they compare only between sites with like neighbours, and to about 0.03 electron. In our tests an imbalance of under 0.2 electron followed the gradient poorly.", "Where the asymmetry is near 1, Vzz's sign and axis say little."]}, "run_times": {"this_property": ["Our DFT code, r²SCAN+rVV10 single point with electric field gradients (12 atoms, 108 k-points): 24 s on 4 vCPUs (Intel Xeon).", "Our DFT code, r²SCAN+rVV10 single point (12 atoms, 108 k-points): 33 s on 4 vCPUs (Intel Xeon).", "Together these used 3.8 vCPU-minutes."]}}